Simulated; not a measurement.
{"formula": "Cs2CrO4", "space_group": "Pnma", "property": "Raman spectrum", "method": {"name": "harmonic modes at Γ, from force constants, Born charges and Raman tensors by perturbation theory in r²SCAN, with Placzek's formula for a powder's areas at 532 nm and 300 K, off resonance", "program": "The DFT code, with our own scripts for the modes, their symmetries and their areas", "known_error": "In our tests on 40 insulators, half of 110 measured Raman lines were met within 1.4%, and nine in ten within 7%; the line of largest area was the one that is measured strongest in 8 of 10 crystals (whose spectra we took from memory), and no efficiency was set against a measured one."}, "notes": ["Strongest means of largest area. Widths aren't calculated, and a narrow line may stand taller.", "Only a few kinds of bond are examined in naming a mode's motion, so it may also stretch others.", "The remaining notes are on the crystal's structure and ground state.", "In a chromate or an alkali metal's vanadate, the gap in r²SCAN can be too wide, as four were by 15 to 23% in our tests."], "caution": "Some of these results are doubtful; see the notes after them.", "structure": {"cell": {"a": 8.452, "b": 6.295, "c": 11.216}, "sites": [["Cs", "4c", 0.0153, 0.25, 0.1949], ["Cs", "4c", 0.3315, 0.25, 0.9101], ["Cr", "4c", 0.2647, 0.25, 0.5799], ["O", "4c", 0.208, 0.25, 0.4393], ["O", "4c", 0.4583, 0.25, 0.5876], ["O", "8d", 0.1948, 0.0361, 0.6455]], "relaxed_in": "r²SCAN", "starting_structure": "a measured one from the Crystallography Open Database"}, "values": {"lines_allowed_by_symmetry": 42, "strongest_line_cm-1": 899, "strongest_line_percent_of_area": 17, "strongest_line_efficiency_1e-9_per_cm_per_sr": 74, "total_efficiency_1e-9_per_cm_per_sr": 420, "lines": [{"frequency_cm-1": 31, "symmetry": "Ag", "area_percent_of_strongest": null, "kinetic_energy_and_motion": "Cs 72%, O 21%"}, {"frequency_cm-1": 43, "symmetry": "B3g", "area_percent_of_strongest": null, "kinetic_energy_and_motion": "Cs 83%"}, {"frequency_cm-1": 45, "symmetry": "B1g", "area_percent_of_strongest": null, "kinetic_energy_and_motion": "Cs 73%, O 16%"}, {"frequency_cm-1": 48, "symmetry": "B2g", "area_percent_of_strongest": null, "kinetic_energy_and_motion": "Cs 93%"}, {"frequency_cm-1": 52, "symmetry": "Ag", "area_percent_of_strongest": 27, "kinetic_energy_and_motion": "Cs 99%"}, {"frequency_cm-1": 52, "symmetry": "B1g", "area_percent_of_strongest": 11, "kinetic_energy_and_motion": "Cs 89%"}, {"frequency_cm-1": 55, "symmetry": "Ag", "area_percent_of_strongest": 8, "kinetic_energy_and_motion": "Cs 75%"}, {"frequency_cm-1": 57, "symmetry": "B2g", "area_percent_of_strongest": 2, "kinetic_energy_and_motion": "Cs 95%"}, {"frequency_cm-1": 57, "symmetry": "B3g", "area_percent_of_strongest": 12, "kinetic_energy_and_motion": "Cs 88%"}, {"frequency_cm-1": 59, "symmetry": "Ag", "area_percent_of_strongest": 27, "kinetic_energy_and_motion": "Cs 92%"}, {"frequency_cm-1": 69, "symmetry": "B2g", "area_percent_of_strongest": 2, "kinetic_energy_and_motion": "Cs 81%"}, {"frequency_cm-1": 79, "symmetry": "B2g", "area_percent_of_strongest": "<1", "kinetic_energy_and_motion": "Cs 87%"}, {"frequency_cm-1": 83, "symmetry": "B3g", "area_percent_of_strongest": 6, "kinetic_energy_and_motion": "O 75%, Cr 18%"}, {"frequency_cm-1": 87, "symmetry": "B1g", "area_percent_of_strongest": 5, "kinetic_energy_and_motion": "O 65%, Cs 21%"}, {"frequency_cm-1": 93, "symmetry": "Ag", "area_percent_of_strongest": 4, "kinetic_energy_and_motion": "O 49%, Cr 36%; shifts CrO₄ groups"}, {"frequency_cm-1": 97, "symmetry": "B2g", "area_percent_of_strongest": "<1", "kinetic_energy_and_motion": "O 64%, Cr 25%; shifts CrO₄ groups"}, {"frequency_cm-1": 103, "symmetry": "Ag", "area_percent_of_strongest": 2, "kinetic_energy_and_motion": "O 47%, Cr 27%, Cs 26%; shifts CrO₄ groups"}, {"frequency_cm-1": 104, "symmetry": "B3g", "area_percent_of_strongest": "<1", "kinetic_energy_and_motion": "O 71%, Cr 16%"}, {"frequency_cm-1": 107, "symmetry": "B2g", "area_percent_of_strongest": "<1", "kinetic_energy_and_motion": "O 49%, Cr 33%, Cs 18%; shifts CrO₄ groups"}, {"frequency_cm-1": 110, "symmetry": "B1g", "area_percent_of_strongest": "<1", "kinetic_energy_and_motion": "O 74%; turns CrO₄ groups"}, {"frequency_cm-1": 112, "symmetry": "B3g", "area_percent_of_strongest": 5, "kinetic_energy_and_motion": "O 91%; turns CrO₄ groups"}, {"frequency_cm-1": 115, "symmetry": "B1g", "area_percent_of_strongest": 5, "kinetic_energy_and_motion": "O 97%; turns CrO₄ groups"}, {"frequency_cm-1": 117, "symmetry": "Ag", "area_percent_of_strongest": "<1", "kinetic_energy_and_motion": "O 73%, Cs 20%; turns CrO₄ groups"}, {"frequency_cm-1": 124, "symmetry": "B2g", "area_percent_of_strongest": "<1", "kinetic_energy_and_motion": "O 66%, Cr 18%, Cs 16%"}, {"frequency_cm-1": 352, "symmetry": "Ag", "area_percent_of_strongest": 29, "kinetic_energy_and_motion": "O 100%; bends CrO₄ groups"}, {"frequency_cm-1": 355, "symmetry": "B1g", "area_percent_of_strongest": 46, "kinetic_energy_and_motion": "O 100%; bends CrO₄ groups"}, {"frequency_cm-1": 356, "symmetry": "B3g", "area_percent_of_strongest": 35, "kinetic_energy_and_motion": "O 100%; bends CrO₄ groups"}, {"frequency_cm-1": 356, "symmetry": "B2g", "area_percent_of_strongest": 58, "kinetic_energy_and_motion": "O 100%; bends CrO₄ groups"}, {"frequency_cm-1": 394, "symmetry": "Ag", "area_percent_of_strongest": 9, "kinetic_energy_and_motion": "O 78%, Cr 22%; bends CrO₄ groups"}, {"frequency_cm-1": 395, "symmetry": "B2g", "area_percent_of_strongest": 5, "kinetic_energy_and_motion": "O 79%, Cr 21%; bends CrO₄ groups"}, {"frequency_cm-1": 399, "symmetry": "B1g", "area_percent_of_strongest": 8, "kinetic_energy_and_motion": "O 78%, Cr 22%; bends CrO₄ groups"}, {"frequency_cm-1": 401, "symmetry": "B3g", "area_percent_of_strongest": 12, "kinetic_energy_and_motion": "O 78%, Cr 22%; bends CrO₄ groups"}, {"frequency_cm-1": 404, "symmetry": "Ag", "area_percent_of_strongest": 15, "kinetic_energy_and_motion": "O 80%, Cr 20%; bends CrO₄ groups"}, {"frequency_cm-1": 407, "symmetry": "B2g", "area_percent_of_strongest": "<1", "kinetic_energy_and_motion": "O 81%, Cr 19%; bends CrO₄ groups"}, {"frequency_cm-1": 899, "symmetry": "Ag", "area_percent_of_strongest": 100, "kinetic_energy_and_motion": "O 87%; stretches Cr–O"}, {"frequency_cm-1": 901, "symmetry": "B2g", "area_percent_of_strongest": "<1", "kinetic_energy_and_motion": "O 97%; stretches Cr–O symmetrically"}, {"frequency_cm-1": 906, "symmetry": "Ag", "area_percent_of_strongest": 77, "kinetic_energy_and_motion": "O 78%, Cr 22%; stretches Cr–O"}, {"frequency_cm-1": 911, "symmetry": "B1g", "area_percent_of_strongest": 9, "kinetic_energy_and_motion": "O 65%, Cr 35%; stretches Cr–O antisymmetrically"}, {"frequency_cm-1": 912, "symmetry": "B3g", "area_percent_of_strongest": 16, "kinetic_energy_and_motion": "O 65%, Cr 35%; stretches Cr–O antisymmetrically"}, {"frequency_cm-1": 913, "symmetry": "B2g", "area_percent_of_strongest": 5, "kinetic_energy_and_motion": "O 68%, Cr 32%; stretches Cr–O antisymmetrically"}, {"frequency_cm-1": 927, "symmetry": "Ag", "area_percent_of_strongest": 26, "kinetic_energy_and_motion": "O 65%, Cr 35%; stretches Cr–O antisymmetrically"}, {"frequency_cm-1": 941, "symmetry": "B2g", "area_percent_of_strongest": 1, "kinetic_energy_and_motion": "O 66%, Cr 34%; stretches Cr–O antisymmetrically"}], "optical_modes_by_where_symmetry_allows_them": {"Raman": "13Ag + 8B1g + 13B2g + 8B3g", "infrared": "12B1u + 7B2u + 12B3u", "neither Raman nor infrared": "8Au"}, "mean_electronic_permittivity": 2.81}, "ground_state": {"method": "r²SCAN", "program": "dft", "energy_above_hull_meV_per_atom": 0, "magnetic_order": "none"}, "notes_on_the_results": {"notes": ["Its lines under 50 cm⁻¹ aren't counted among the strongest, in the shares or in the efficiencies. They lie close to the laser's own line, and their areas go nearly as the inverse square of an unsure frequency. As calculated, and in percent of the strongest line above 50 cm⁻¹, those areas are 19 at 31, 21 at 43, 5 at 45 and 6 at 48 cm⁻¹.", "The line at 906 cm⁻¹ is 77% as strong as the strongest, so the calculation's error could make them change places.", "In the vibration at 899 cm⁻¹, with the largest move of an atom taken as 0.1 Å, the first-order changes of length include +0.01 to +0.12 Å for Cr–O (1.64 to 1.65 Å long) and −0.10 to +0.02 Å for Cs–O (3.00 to 3.60 Å long, and changing most at 3.19).", "For the three strongest lines above 50 cm⁻¹, the sites with at least 15% of the kinetic energy are: O1 (65%) in the Ag line at 899 cm⁻¹; O3 (64%) and Cr (22%) in the Ag line at 906 cm⁻¹; O3 (52%), O2 (24%) and O1 (24%) in the B2g line at 356 cm⁻¹. An element's sites are numbered in the structure's order.", "A separate calculation of its harmonic spectrum, by frozen waves, found no imaginary mode at its own wavevectors."]}, "run_times": {"this_property": ["r²SCAN DFPT Γ-point phonons, permittivity and Born charges with their ground state (28 atoms, 16 k-points, further k-points of its own for the field's response): 1.7 min on 16 vCPUs (Intel Xeon).", "r²SCAN DFPT Raman tensors and χ⁽²⁾ with their ground state (28 atoms, 12 k-points, 18-point k-mesh for the density and further k-points of its own for the field's response): 2.8 min on 16 vCPUs (Intel Xeon).", "Together these used 72 vCPU-minutes."]}}